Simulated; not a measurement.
{"formula": "LaRu2", "space_group": "Fd-3m", "property": "relaxed structure and ground state", "method": {"name": "r²SCAN+D4", "program": "dft", "in_general": "The crystal is relaxed with density functional theory in a plane-wave PAW code, using r²SCAN+D4, with spin. That is r²SCAN, a meta-GGA functional, with the D4 correction for dispersion forces. DFT starts from a learned potential's guess (PET-MAD or PET-OMat) where that lies near the starting structure, and from the starting structure too where the guess goes far. A few collinear magnetic orders are tried wherever a moment survives, and the relaxation keeps the starting symmetry unless such an order lowers it. All this is at 0 K, for perfectly ordered crystals, without zero-point energy, spin–orbit coupling or a Hubbard U. D4 adds an attraction between pairs of atoms, whose strength goes by their elements, their numbers of neighbours and their estimated charges, and a term for triples. For many elements the pairs' strength can change abruptly with the number of neighbours, which put steps of up to 40 meV per atom in the energies of their measured crystals as we scaled the cells. Such steps turned up with Be, Na, Mg, K, Ca, Cr, Mn, Fe, Co, Ni, Rb, Sr, Tc, Ru, Pd, In, Sn, Cs, Ba, Eu, Re, Os, Tl and Pb, though seldom with some of them. Smaller ones, of up to about 7 meV per atom, also turned up with some of the other elements, most often Mo and W."}, "notes": ["The dispersion term of r²SCAN+D4 can change abruptly with an atom's number of neighbours. As we scaled measured crystals' cells, this put steps of up to 19 meV per atom in the energies of some with Ru. We didn't check this crystal or its elements' references for such a step. One could make its cell and energy wrong."], "caution": "Some of these results are doubtful; see the notes after them.", "structure": {"origin_choice": 2, "cell": {"a": 7.66}, "sites": [["La", "8a", 0.125, 0.125, 0.125], ["Ru", "16d", 0.5, 0.5, 0.5]], "relaxed_in": "r²SCAN+D4", "starting_structure": "a measured one from the Crystallography Open Database", "before_relaxation": {"space_group": "Fd-3m", "origin_choice": 2, "cell": {"a": 7.71}, "sites": [["La", "8a", 0.125, 0.125, 0.125], ["Ru", "16d", 0.5, 0.5, 0.5]]}}, "values": {"volume_Å3_per_atom": 18.73, "density_g_per_cm3": 10.08, "formation_energy_eV_per_atom": -0.094, "band_gap_eV": 0.0, "magnetic_order": "ferromagnetic", "net_spin_moment_μB_per_formula_unit": 0.31, "largest_atomic_spin_moment_μB": 0.18}, "measured": ["Measured at an unlisted temperature: a = 7.710 Å (Dewees et al., Journal of the Less-Common Metals 86, L9, 1982; COD 1523459). The relaxed volume is 1.9% smaller."], "notes_on_the_results": {"notes": ["Relaxed LaRu₂: space group Fd-3m, 6 atoms in the primitive cell, 18.73 Å³ per atom, 10.08 g/cm³", "Neighbours: La has 12 Ru at 3.18 Å and 4 La at 3.32 Å. Ru has 6 Ru at 2.71 Å and 6 La at 3.18 Å [icosahedron].", "Formation energy: −0.094 eV per atom, from double hcp La (space group P6_3/mmc) and hcp Ru (space group P6_3/mmc).", "Magnetism: undecided, since the lowest states are too close to rank with confidence. One has no moments, and the results here are for another, which is ferromagnetic, with a net moment of 0.31 μB per formula unit (μ₀M = 0.064 T). The moments within atomic spheres, whose radii are about 0.4 of each atom's shortest bond and so grow with it, are Ru 0.18 μB. DFT often gives a metal weak moments that the real one lacks, so these may not be real.", "This is the lowest state found from seven collinear starts. On the structure relaxed from parallel spins, rougher runs with fewer k-points give the states these energies in meV per Ru, by the share of Ru–Ru pairs that are opposed: parallel, 0; half at 4.69 Å (0.3 μB on only 3/4 of the Ru), +1.4; no moments, +2.4.", "Band gap (r²SCAN+D4): none, so it is a metal. The density of states at the Fermi level, averaged over about 0.1 eV, is 0.95 per eV per atom. Its spin polarisation is 44%, in favour of the minority spin."]}, "run_times": {"this_calculation": ["r²SCAN+D4 single point, 12 runs: from 4 s (6 atoms, 7×7×7 k-mesh, light settings) to 31 s (6 atoms, 7×7×7 k-mesh, spin-polarised, light settings) on 4 vCPUs, summing to 2.3 min.", "r²SCAN+D4 single point, 3 runs (12 atoms, spin-polarised): from 12 s (256 k-points, light settings) to 75 s (512 k-points) on 16 vCPUs (AMD EPYC), summing to 1.8 min.", "r²SCAN+D4 relaxation, 2 runs (6 atoms, 7×7×7 k-mesh, spin-polarised, 4 steps): 8 to 14 s each on 4 vCPUs.", "r²SCAN+D4 single point with band energies (6 atoms, 1,024 k-points, bands at 72 k-points, spin-polarised): 12 s on 4 vCPUs (AMD EPYC).", "Together these used 41 vCPU-minutes."]}}